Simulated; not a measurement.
{"formula": "CsRb2SrCl5", "space_group": "Immm", "property": "effective masses", "method": {"name": "r²SCAN+rVV10 without spin–orbit coupling or phonons, as the bare bands' conductivity masses, averaged over each edge's carriers at 300 K", "program": "The DFT code and BoltzTraP2 26.3.1", "known_error": "In our tests against HSE06 with spin–orbit coupling, r²SCAN's mean masses were 8% off for the electrons of 12 semiconductors and 13% off for the holes of nine, which were mostly too light."}, "notes": ["A carrier's mass is the harmonic mean over directions.", "The distance to the next band is the least at one k-point, among the states within 0.1 eV of the edge.", "Values are capped at 50 mₑ. A heavier mass is only rough, and the interpolation's noise can make it far too light.", "Coordinates of k are in the reciprocal axes of the conventional cell.", "The remaining notes are on the crystal's structure and ground state.", "The gap of a halide in r²SCAN+rVV10 is typically 25 to 35% too narrow, by our tests."], "structure": {"cell": {"a": 5.452, "b": 7.701, "c": 15.797}, "sites": [["Cs", "2a", 0, 0, 0], ["Rb", "4j", 0.5, 0, 0.2935], ["Sr", "2c", 0.5, 0.5, 0], ["Cl", "2d", 0.5, 0, 0.5], ["Cl", "8l", 0, 0.2511, 0.3678]], "relaxed_in": "r²SCAN+rVV10", "starting_structure": "a calculated one from the Alexandria database"}, "values": {"electron_mass_mₑ": 0.48, "electron_masses_by_direction_mₑ": {"along a": 0.46, "along c": 0.47, "along b": 0.5}, "electron_density_of_states_mass_mₑ": 0.47, "effective_density_of_conduction_states_at_300_K_per_cm3": 8.1e+18, "conduction_bottom_at": "Γ", "distance_to_the_next_conduction_band_eV": 1.22, "hole_mass_mₑ": 2.7, "hole_masses_by_direction_mₑ": {"along b": 0.9, "along a": "over 50", "along c": "over 50"}, "hole_density_of_states_mass_mₑ": 11, "effective_density_of_valence_states_at_300_K_per_cm3": 9.1e+20, "valence_top_at": "zone-boundary point k = (0, 0, 1)", "distance_to_the_next_valence_band_eV": 0.0}, "ground_state": {"method": "r²SCAN+rVV10", "program": "dft", "energy_above_hull_meV_per_atom": 58, "magnetic_order": "none"}, "notes_on_the_results": {"notes": ["The valence band comes within 0.02 eV of its top at Γ too.", "Holes, whose edge lies at the zone-boundary point k = (0, 0, 1): 0.90 mₑ along b, 82 along a and 110 along c, with a harmonic mean of 2.66. Their band comes within 0.02 eV of that edge at Γ, where the gap counts as direct. Their density-of-states mass, with all bands and valleys, is 11.0 mₑ. At the edge's own wavevector, the next band lies 0.02 eV lower. Among the states within 0.1 eV of the edge, that vertical distance falls to zero."]}, "run_times": {"this_property": ["r²SCAN+rVV10 single point with band energies, 2 runs (9 atoms, 24 k-points): 6 s (bands at 4 k-points) and 7 s (bands at 34 k-points) on 4 vCPUs (AMD EPYC).", "r²SCAN+rVV10 single point with band energies, 4 runs (9 atoms, 24 k-points): from 9 s (bands at 208 k-points) to 18 s (bands at 320 k-points) on 16 vCPUs (Intel Xeon), summing to 52 s.", "BoltzTraP2, band interpolation and Boltzmann transport (9 atoms, 5 bands, 465 irreducible k-points): 12 s on 4 vCPUs (AMD EPYC).", "Together these used 16 vCPU-minutes."]}}